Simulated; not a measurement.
{"formula": "Ca8Pd2Pt", "space_group": "Cm", "property": "plasma frequency and Fermi velocity", "method": {"name": "r²SCAN", "program": "The DFT code and BoltzTraP2 26.3.1", "known_error": "In our tests on 28 metals, its plasma frequencies missed the measured ones by 13% in the median and were mostly too high, most of all in the magnets Fe and FeSn, at 1.7 and 2.6 times the measured."}, "notes": ["BoltzTraP2 interpolated the bands from 492 irreducible k-points. The sums over the Fermi surface are at 300 K, without spin–orbit coupling. The plasma frequency is Drude's, unscreened. All electrons are taken to have one mean free path λ, which isn't calculated. Correlations that make electrons heavier are left out."], "values": {"plasma_frequency_eV": 2.56, "rms_fermi_velocity_1e5_m_per_s": 4.21, "resistivity_times_mean_free_path_1e-16_ohm_m2": 33.2, "lowest_plasma_frequency_eV": 2.32, "highest_plasma_frequency_eV": 2.76, "resistivity_times_mean_free_path_along_best_axis_1e-16_ohm_m2": 27.5, "resistivity_times_mean_free_path_along_worst_axis_1e-16_ohm_m2": 40.9}, "structure": {"cell": {"a": 8.63, "b": 13.005, "c": 6.438, "beta": 110.31}, "sites": [["Ca", "2a", 0, 0, 0], ["Ca", "2a", 0.2961, 0, 0.6215], ["Ca", "4b", 0.1372, 0.2972, 0.7887], ["Ca", "4b", 0.355, 0.3695, 0.3882], ["Ca", "4b", 0.4365, 0.1341, 0.1823], ["Pd", "4b", 0.1603, 0.1853, 0.3305], ["Pt", "2a", 0.6411, 0, 0.0098]], "relaxed_in": "r²SCAN", "starting_structure": "a calculated one from the Alexandria database"}, "ground_state": {"method": "r²SCAN", "program": "dft", "energy_above_hull_meV_per_atom": 76, "magnetic_order": "none"}, "notes_on_the_results": {"notes": ["The plasma frequency is 2.76 eV at 5° from c, 2.58 along b and 2.32 at 5° from the normal to the bc plane, with a root mean square of 2.56. On their own k-mesh, these sums have 0.44 states per eV and atom at the Fermi level.", "The resistivity times λ is 27.5 × 10⁻¹⁶ Ω m² along c, 33.8 along b and 40.9 normal to the bc plane, with a harmonic mean of 33.2."]}, "run_times": {"this_property": ["r²SCAN single point with band energies, 5 runs (11 atoms, 150 k-points): from 19 s (bands at 69 k-points) to 46 s (bands at 320 k-points) on 16 vCPUs, summing to 3.1 min.", "BoltzTraP2, band interpolation and Boltzmann transport, 3 runs (11 atoms, 6 bands): from 2 s (69 irreducible k-points) to 4 s (492 irreducible k-points) on 4 vCPUs (AMD EPYC), summing to 9 s.", "Together these used 50 vCPU-minutes."]}}